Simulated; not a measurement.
{"formula": "Mn3P", "space_group": "I-4", "property": "pair of antisites", "of": {"defect": "Mn and P on each other's sites", "charge": 0}, "method": {"name": "r²SCAN supercell, relaxed in a fixed cell", "program": "dft", "known_error": "It wasn't checked against measurement; in our tests larger cells changed it by up to 0.52 eV, and may change it by more where the two atoms aren't neighbours or leave their sites."}, "notes": ["Two nearby atoms of unlike elements, from among Mn and P, were exchanged in an antiferromagnetic supercell of 64 atoms that repeats every 9.3 Å, and all atoms were relaxed in the fixed cell.", "An element's sites are numbered in the order in which the structure lists them.", "The remaining notes are on the crystal's structure and ground state.", "A real form can lie above another if it is made at high pressure or temperature. DFT can also misrank two forms, as r²SCAN puts rutile above anatase, and hcp Co above bcc.", "A non-collinear magnetic order, of which none was calculated, may be lower.", "r²SCAN can give a metal moments that are too large, or that the real one lacks, and can choose the wrong order.", "r²SCAN's large moments on Mn made several metals' volumes over 5% too large in our tests."], "caution": "The crystal's structure or ground state is in some doubt; see the notes after the results.", "values": {"energy_to_exchange_two_nearby_atoms_eV": 2.17}, "structure": {"cell": {"a": 9.478, "c": 4.671}, "sites": [["Mn", "8g", 0.0327, 0.1439, 0.2382], ["Mn", "8g", 0.0794, 0.6054, 0.0075], ["Mn", "8g", 0.178, 0.7188, 0.4931], ["P", "8g", 0.0414, 0.2038, 0.7359]], "relaxed_in": "r²SCAN", "starting_structure": "a measured one from the Crystallography Open Database"}, "ground_state": {"method": "r²SCAN", "program": "dft", "energy_above_hull_meV_per_atom": 24, "magnetic_order": "antiferromagnetic"}, "notes_on_the_results": {"notes": ["The cheapest pair is Mn2–P (2.43 Å), whose exchange takes 2.17 eV.", "The mean distance to the atoms that were nearest to each site goes from 2.52 to 2.44 Å with P on Mn2's site (3 Mn and 1 P, which end at 2.29 to 2.88 Å) and from 2.44 to 2.61 Å with Mn on P's site (8 Mn and 1 P, which end at 2.29 to 3.05 Å). Those atoms are each site's nearest before the swap, and needn't be so afterwards. The distances that shorten by 0.4 Å or more, to under 3.6 Å, are 1 Mn–P from 2.87 to 2.33 Å, 1 Mn–P from 2.87 to 2.47 Å, 1 Mn–Mn from 3.99 to 3.04 Å, 2 Mn–Mn from 3.99 to 3.43 Å, 1 Mn–Mn from 4.03 to 3.55 Å and 1 P–P from 4.02 to 3.38 Å. In all, 1 P and 1 Mn move by 0.7 to 0.8 Å.", "The exchanged atoms' moments: Mn −3.0 μB, against −3.4 on its own site. Each is counted in a sphere whose size follows the atom's shortest bond, so part of a change can come from that. It has a net moment of 2.21 μB.", "A learned potential (PET-OMat) gave DFT its first guesses, and found no other low minimum by pushing the atoms around this pair, leaving aside any in which it goes back. Also relaxed: Mn2–P (2.49 Å), 0.10 eV higher; Mn3–P (2.38 Å), 0.53 eV higher; Mn1–P (2.42 Å), 0.79 eV higher; Mn3–P (2.48 Å), 0.97 eV higher; Mn3–P (2.52 Å), 1.10 eV higher. Part of that comparison is only on the relaxation's coarser k-points. Further pairs were relaxed only with that potential, which puts Mn1–P (2.39 Å) and Mn1–P (2.45 Å) higher, though it can misrank them. The relaxation kept any symmetry that the pair has, which may be all that stops its atoms from going back.", "The remaining notes are on the crystal's structure and ground state.", "Its volume ends 8% larger than in the measured structure from which it began, which is beyond the usual error.", "Another structure of this formula, one built by analogy with a form of V₃P, in space group P4_2/n, lies 21 meV per atom below the crystal."]}, "run_times": {"this_property": ["The learned potential PET-OMat, relaxations of a supercell with an antisite pair (64 atoms, 8 defect positions): 47 s on 16 vCPUs (AMD EPYC).", "r²SCAN relaxation in a fixed cell, 7 runs (64 atoms, 3×3×3 k-mesh, spin-polarised): from 4.0 min (5 steps) to 8.9 min (10 steps) on 16 vCPUs (AMD EPYC), summing to 36 min.", "r²SCAN single point, 10 runs (spin-polarised): from 16 s (32 atoms, 54 k-points) to 20 min (64 atoms, 180 k-points) on 16 vCPUs, summing to 44 min.", "Together these used 21 vCPU-hours.", "Its runs, timed or not, include those on the perfect crystal."]}}